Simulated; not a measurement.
{"formula": "Mg2RuGe2", "space_group": "C2/m", "property": "electric field gradients and quadrupole couplings", "method": {"name": "r²SCAN", "program": "dft", "known_error": "In our tests on 74 crystals, 83 quadrupole couplings of various elements lay typically 10% from the measured ones, and within 25% four times in five, though small ones can be far off."}, "notes": ["The gradients are for atoms at rest. Vzz is the tensor's principal value of largest size. A coupling is the size of eQVzz/h, for the isotope's tabulated quadrupole moment Q (Stone, IAEA, INDC(NDS)-0833, 2021). A site's number counts its element's sites in the structure's order."], "caution": "Some of these results are doubtful; see the notes after them.", "values": {"sites": {"Mg1": {"Vzz_1e21_V_per_m2": -1.19, "asymmetry": 0.7, "Vzz_axis": "at 77° to its shortest bond (to Ge)", "isotope": "25Mg", "quadrupole_coupling_size_MHz": 5.71, "highest_NQR_line_MHz": 1.59}, "Mg2": {"Vzz_1e21_V_per_m2": -0.49, "asymmetry": 0.33, "Vzz_axis": "towards a neighbouring Ge", "isotope": "25Mg", "quadrupole_coupling_size_MHz": 2.38, "highest_NQR_line_MHz": 0.698}, "Ru": {"Vzz_1e21_V_per_m2": -5.52, "asymmetry": 0.57, "isotope": "101Ru", "quadrupole_coupling_size_MHz": 61.5, "highest_NQR_line_MHz": 17.4}, "Ge1": {"Vzz_1e21_V_per_m2": -8.16, "asymmetry": 0.6, "isotope": "73Ge", "quadrupole_coupling_size_MHz": 38.7, "highest_NQR_line_MHz": 6.25}, "Ge2": {"Vzz_1e21_V_per_m2": -8.88, "asymmetry": 0.14, "isotope": "73Ge", "quadrupole_coupling_size_MHz": 42.1, "highest_NQR_line_MHz": 7.0}}}, "structure": {"cell": {"a": 10.014, "b": 4.138, "c": 9.787, "beta": 117.9}, "sites": [["Mg", "4i", 0.0051, 0, 0.176], ["Mg", "4i", 0.19, 0, 0.6118], ["Ru", "4i", 0.2772, 0, 0.1338], ["Ge", "4i", 0.3572, 0, 0.9332], ["Ge", "4i", 0.4863, 0, 0.6214]], "relaxed_in": "r²SCAN", "starting_structure": "a calculated one from the Open Quantum Materials Database"}, "ground_state": {"method": "r²SCAN", "program": "dft", "energy_above_hull_meV_per_atom": 80, "magnetic_order": "none"}, "notes_on_the_results": {"notes": ["At Ru, Ge1 and Ge2, a coarser mesh of k-points may change the gradient by up to a quarter, or by 0.04 × 10²¹ V/m² where it is small."]}, "run_times": {"this_property": ["r²SCAN single point with electric field gradients, 2 runs (10 atoms): 17 s (1,024 k-points) and 35 s (2,240 k-points) on 16 vCPUs (AMD EPYC)."]}}